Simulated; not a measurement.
{"property": "binding energies and charge levels of a defect pair", "host": "cuprite Cu₂O", "formula": "Cu2O", "space_group": "Pn-3m", "defect": "Mg on a site of Cu next to Zn on a site of Cu", "symbol": "Mg_Cu–Zn_Cu", "method": "The defects' values and the gaps are calculated by DFT, and not measured. The main ones are the hybrid HSE06's, with r²SCAN's beside them where those were obtained. The program is the DFT code, a plane-wave PAW code, at 420 eV, with one mean-value k-point in each supercell. In every functional the cell is held at r²SCAN's lattice, and the host's sites and the distances between them are r²SCAN's. At each charge r²SCAN relaxed many starts in the small cell (sites, bonds made or broken, spins and random moves), and the best of those in the main cell. HSE06 then relaxed the best few at the charges that might be stable, with further starts where a carrier might settle on one atom. Charged cells have Kumagai and Oba's correction (Phys. Rev. B 89, 195205), by our own code, with the static permittivity. Band edges are the perfect crystal's in the same functional, a hybrid's from a coarse mesh plus r²SCAN's change to a fine one, and they aren't shifted to the measured gap. As a check of the size, r²SCAN's lowest structures were relaxed again in the large cell. There is no spin–orbit coupling, dispersion term or vibrational energy. Each run's spin is collinear and fixed. Open shells with no net spin were tried only on dangling bonds in a covalent crystal, or where some moments had turned over by themselves. Holes on separate anions were mostly tried only with parallel spins, so their net spin is undecided.", "known_error": "Against 60 measured levels of pairs, most of them in Si and none a deep one in an oxide, this method's HSE06 missed by 0.09 eV on average and by at most 0.42, so close levels or spins may be in the wrong order, and 14 of the 60 came out metastable or at or beyond a band's edge. Against 18 measured binding energies HSE06 missed by 0.21 eV on average and by at most 0.74, nearly always binding too strongly. Other functionals' values weren't checked against measurements. Levels in wide-gap oxides and nitrides are probably less sure, since they move with the share of exact exchange. The large cell moved about 95% of r²SCAN's levels and bindings by 0.09 eV or less, though it tends to move a layered host's further. Searching 61 defects again, with three times the random moves, found a lower state in HSE06 for 5 of them, by 0.2 to 0.5 eV, and at 7 of 183 stable charges.", "definitions": "The two parts are nearest neighbours of their kinds of site, and an interstitial lies beside its partner or on an atom beside it. A binding energy is the separate parts' energy less the pair's, so it's positive where they attract. At a fixed charge the parts share it in the cheapest way that their counted states allow, which may leave a hole (h⁺) or an electron (e⁻) to the crystal. At a given Fermi level each has its own stable charge, and electrons come and go at that level. A neutral defect is the lowest of its neutral state and its charged ones with their carriers given to the crystal, at the band's edge or self-trapped. Each charge has the lowest sites, shape and spin that were found for it, so a level may join states on unlike sites. Levels are thermodynamic. Stable charges, structures and unlabelled values are HSE06's. A level at or just beyond an edge is of a localised state, and may lie inside the real gap, above all where HSE06's is too narrow. Another functional's values are for the same charges, from its own valence band, and may lie outside its own gap. They're left out where no such state was obtained in it, or its lowest isn't counted. A state isn't counted if a carrier has over 30% of its weight spread on the far half of the atoms, so shallow, hydrogen-like levels are missing, and such a donor or acceptor shows as charged across the gap. Nor is one in which the host breaks down at an extreme charge, by joining its anions with more holes than the parts bring or by further atoms leaving their sites, though most that have a milder charge's shape do count, as do most pairs with v_O at +2. Such states weren't searched in full. A state's energy is its cell's less the perfect cell's, with its electrons exchanged at the valence band's top and no reservoir for its atoms. Its nearest atoms are in Å from its middle. An atom's moment is the spin in its share of the cell, which can be a neighbour's dangling bond's. A small v is a vacancy.", "notes_with_values_in_HSE06_unless_they_name_another_method": ["Some of these results are doubtful; see the notes after them."], "band_gap_eV": {"HSE06": 2.03, "r2SCAN": 0.79}, "binding_energies": {"at_fixed_charge": [{"reaction": "Mg_Cu(+1) + Zn_Cu(+1) → Mg_Cu–Zn_Cu(+2)", "binding_eV": {"HSE06": -0.26, "r2SCAN": -0.24, "r2SCAN_in_the_large_cell": -0.19}}, {"reaction": "Mg_Cu(+1) + Zn_Cu(0) → Mg_Cu–Zn_Cu(+1)", "binding_eV": {"HSE06": 0.58, "r2SCAN": 0.63, "r2SCAN_in_the_large_cell": 0.59}}, {"reaction": "Mg_Cu(0) + Zn_Cu(0) → Mg_Cu–Zn_Cu(0)", "binding_eV": {"HSE06": 1.31, "r2SCAN": 1.09, "r2SCAN_in_the_large_cell": 1.06}}], "by_fermi_level_in_HSE06": [{"fermi_level": "the valence band's top", "reaction": "Mg_Cu(+1) + Zn_Cu(+1) → Mg_Cu–Zn_Cu(+2)", "binding_eV": {"HSE06": -0.26}}, {"fermi_level": "mid-gap", "reaction": "Mg_Cu(+1) + Zn_Cu(+1) + 2 e⁻ → Mg_Cu–Zn_Cu(0)", "binding_eV": {"HSE06": 0.4}}, {"fermi_level": "the conduction band's bottom", "reaction": "Mg_Cu(-1) + Zn_Cu(-1) → Mg_Cu–Zn_Cu(0) + 2 e⁻", "binding_eV": {"HSE06": 1.09}}], "between_neutral_defects_in_HSE06": {"binding_eV": {"HSE06": 1.31}, "with_their_carriers_in_the_crystal": []}}, "stable_charges_in_HSE06": [2, 1, 0], "charge_transition_levels": [{"transition": "(+2/+1)", "above_valence_band_eV": {"HSE06": 0.54, "r2SCAN": -0.37, "r2SCAN_in_the_large_cell": -0.27}, "below_conduction_band_in_HSE06_eV": 1.49}, {"transition": "(+1/0)", "above_valence_band_eV": {"HSE06": 0.83, "r2SCAN": 0.14, "r2SCAN_in_the_large_cell": 0.15}, "below_conduction_band_in_HSE06_eV": 1.2}], "levels_at_or_just_beyond_an_edge_in_HSE06": [{"transition": "(0/-1)", "above_valence_band_eV": {"HSE06": 2.09, "r2SCAN": 1.11}, "below_conduction_band_in_HSE06_eV": -0.06}], "parts_alone": {"Mg_Cu": {"stable_charges_in_HSE06": [1, 0, -1], "charge_transition_levels": [{"transition": "(+1/0)", "above_valence_band_eV": {"HSE06": 1.57, "r2SCAN": 0.6, "r2SCAN_in_the_large_cell": 0.62}, "below_conduction_band_in_HSE06_eV": 0.46}, {"transition": "(0/-1)", "above_valence_band_eV": {"HSE06": 1.83, "r2SCAN": 0.83, "r2SCAN_in_the_large_cell": 0.82}, "below_conduction_band_in_HSE06_eV": 0.2}]}, "Zn_Cu": {"stable_charges_in_HSE06": [1, 0, -1], "charge_transition_levels": [{"transition": "(+1/0)", "above_valence_band_eV": {"HSE06": 1.38, "r2SCAN": 0.5, "r2SCAN_in_the_large_cell": 0.51}, "below_conduction_band_in_HSE06_eV": 0.65}, {"transition": "(0/-1)", "above_valence_band_eV": {"HSE06": 2.01, "r2SCAN": 0.98, "r2SCAN_in_the_large_cell": 0.94}, "below_conduction_band_in_HSE06_eV": 0.02}]}}, "states": [{"method": "HSE06", "charge": 2, "stable_for_fermi_levels_eV": [0.0, 0.54], "net_spin_μB": 0, "structure": "One Mg lies between the sites, with 4 O at 1.95 to 2.13 Å. One Zn lies 0.34 Å from a 2-fold site of Cu, with 2 O at 1.84 Å. A 2-fold site of Cu is empty, 1.22 Å from the Mg and 3.33 Å from the Zn. Those two atoms are 4.10 Å apart. Of the host's other atoms, these have drawn together: Cu–Cu from 3.00 to 2.34 Å.", "energy_eV": {"HSE06": 8002.452}, "of_which_Kumagai_Oba_correction_eV": 0.564, "nearest_atoms": ["Mg -1.35 -0.81 0.59", "Zn 1.83 1.60 -0.33", "O -1.50 0.24 -1.05", "O 0.33 -1.78 0.77", "O 2.71 0.31 -1.31", "O 0.68 2.53 0.75", "O -3.24 -1.76 0.71", "O -1.52 0.14 2.49", "Cu -3.34 -0.75 2.44"], "next_state_found": {"method": "HSE06", "higher_by_eV": {"HSE06": 0.08}, "net_spin_μB": 0, "structure": "One Mg lies between the sites, with 4 O at 1.94 to 2.12 Å. One Zn lies 0.53 Å from a 2-fold site of Cu, with 2 O at 1.88 Å and 1 Cu at 2.54 Å. A 2-fold site of Cu is empty, 1.23 Å from the Mg and 3.37 Å from the Zn. Those two atoms are 3.11 Å apart. Of the host's other atoms, these have drawn together: Cu–Cu from 3.00 to 2.51 Å and Cu–Cu from 3.00 to 2.34 Å."}}, {"method": "HSE06", "charge": 1, "stable_for_fermi_levels_eV": [0.54, 0.83], "net_spin_μB": 1, "structure": "One O lies between the sites, with 2 Cu at 1.85 to 1.91 Å, 1 Zn at 1.91 Å and 1 Mg at 1.94 Å. One Mg lies 0.96 Å from a 2-fold site of Cu, with 4 O at 1.94 to 2.16 Å. One Zn lies 0.59 Å from a 2-fold site of Cu, with 2 O at 1.91 to 1.94 Å and 2 Cu at 2.42 to 2.54 Å. A 4-fold site of O is empty, 1.04 Å from the O, 2.87 Å from the Mg and 1.78 Å from the Zn. Of the host's other atoms, these have drawn together: Cu–Cu from 3.00 to 2.38 Å. Its largest moments, in μB, are 0.24 on Cu and 0.11 on Zn.", "energy_eV": {"HSE06": 8002.992}, "of_which_Kumagai_Oba_correction_eV": 0.104, "nearest_atoms": ["O -0.38 -0.20 -0.07", "Mg -1.18 1.56 0.06", "Zn 1.49 -0.35 -0.41", "Cu -0.63 -0.71 1.76", "Cu -1.16 -1.73 -0.76", "O 2.14 1.02 -1.62", "O 0.00 3.05 0.40", "O -2.20 1.31 -1.59", "Cu 1.59 -2.04 1.32", "O -1.90 1.15 2.05", "Cu 3.32 -2.10 -0.64"], "next_state_found": {"method": "HSE06", "higher_by_eV": {"HSE06": 0.08}, "net_spin_μB": 1, "structure": "One Mg lies between the sites, with 4 O at 1.94 to 2.15 Å. One Zn lies 0.91 Å from a 2-fold site of Cu, with 2 O at 2.02 Å and 3 Cu at 2.38 to 2.56 Å. A 2-fold site of Cu is empty, 1.07 Å from the Mg and 3.91 Å from the Zn. Those two atoms are 2.84 Å apart. Its largest moments, in μB, are 0.23 on Cu and 0.19 on Zn."}}, {"method": "HSE06", "charge": 0, "stable_for_fermi_levels_eV": [0.83, 2.03], "net_spin_μB": 0, "structure": "One O lies between the sites, with 2 Cu at 1.83 to 2.01 Å, 1 Mg at 1.91 Å and 1 Zn at 1.92 Å. One Mg lies 0.88 Å from a 2-fold site of Cu, with 4 O at 1.91 to 2.19 Å. One Zn lies 0.68 Å from a 2-fold site of Cu, with 2 O at 1.92 to 1.98 Å and 1 Cu at 2.35 Å. A 4-fold site of O is empty, 1.26 Å from the O, 2.93 Å from the Mg and 1.59 Å from the Zn. Of the host's other atoms, these have drawn together: Cu–Cu from 3.00 to 2.47 Å and Cu–Cu from 3.00 to 2.50 Å.", "energy_eV": {"HSE06": 8003.825}, "of_which_Kumagai_Oba_correction_eV": 0, "nearest_atoms": ["O -0.45 -0.16 -0.27", "Mg -1.15 1.59 0.02", "Zn 1.46 -0.42 -0.20", "Cu -0.42 -0.63 1.68", "Cu -1.19 -1.75 -0.82", "O 0.07 3.04 0.44", "O -2.23 1.39 -1.61", "O 2.17 0.93 -1.47", "Cu 1.66 -2.02 1.52", "O -1.79 1.11 2.06", "Cu -1.17 0.24 -2.69"], "next_state_found": {"method": "HSE06", "higher_by_eV": {"HSE06": 0.22}, "net_spin_μB": 0, "structure": "One O lies between the sites, with 2 Cu at 1.85 to 1.97 Å, 1 Mg at 1.90 Å and 1 Zn at 1.92 Å. One Mg lies 0.87 Å from a 2-fold site of Cu, with 4 O at 1.90 to 2.24 Å. One Zn lies 0.78 Å from a 2-fold site of Cu, with 2 O at 1.92 to 2.00 Å and 1 Cu at 2.38 Å. A 4-fold site of O is empty, 1.21 Å from the O, 2.95 Å from the Mg and 1.50 Å from the Zn. Of the host's other atoms, these have drawn together: Cu–Cu from 3.00 to 2.44 Å and Cu–Cu from 3.00 to 2.45 Å."}}, {"method": "HSE06", "charge": -1, "stable_for_fermi_levels_eV": null, "net_spin_μB": 1, "structure": "One O lies between the sites, with 2 Cu at 1.86 to 2.00 Å, 1 Mg at 1.89 Å and 1 Zn at 1.93 Å. One Mg lies 0.83 Å from a 2-fold site of Cu, with 4 O at 1.89 to 2.20 Å. One Zn lies 0.85 Å from a 2-fold site of Cu, with 2 O at 1.93 to 2.05 Å and 2 Cu at 2.46 to 2.53 Å. A 4-fold site of O is empty, 1.28 Å from the O, 3.01 Å from the Mg and 1.45 Å from the Zn. Of the host's other atoms, these have drawn together: Cu–Cu from 3.00 to 2.45 Å, Cu–Cu from 3.00 to 2.42 Å and Cu–Cu from 3.00 to 2.46 Å. Its largest moments, in μB, are 0.21 on Cu and 0.11 on Cu.", "energy_eV": {"HSE06": 8005.918}, "of_which_Kumagai_Oba_correction_eV": 0.227}], "search": {"charges_tried": [-2, -1, 0, 1, 2], "r2SCAN_relaxations_in_the_small_cell": 361, "r2SCAN_relaxations_in_the_main_cell": 43, "HSE06_relaxations": 21}, "host_crystal": {"lattice": "relaxed in r²SCAN", "primitive_cell_Å": ["4.2457 0.0000 0.0000", "0.0000 4.2457 0.0000", "0.0000 0.0000 4.2457"], "atoms_Å": ["Cu 0.0000 0.0000 0.0000", "Cu 0.0000 2.1228 2.1228", "Cu 2.1228 2.1228 0.0000", "Cu 2.1228 0.0000 2.1228", "O 1.0614 1.0614 1.0614", "O 3.1842 3.1842 3.1842"], "static_permittivity_in_r2SCAN_xx_yy_zz": [9.2, 9.2, 9.2], "supercells": {"small": {"atoms": 72, "nearest_image_Å": 10.4}, "main": {"atoms": 120, "nearest_image_Å": 12.7, "matrix": [[-2, 1, 2], [2, -2, 1], [2, 1, 2]], "k_point": [0.23, -0.23, 0.25]}, "large": {"atoms": 240, "nearest_image_Å": 15.9}}}, "notes_on_the_results": {"notes_with_values_in_HSE06_unless_they_name_another_method": ["Mg_Cu–Zn_Cu(+1) has more of the host's atoms off their sites than at +2, so its further carriers may be held by the rearranged host as much as by the defect.", "Mg_Cu–Zn_Cu(0) has more of the host's atoms off their sites than at +2, so its further carriers may be held by the rearranged host as much as by the defect.", "Mg_Cu–Zn_Cu(-1) has more of the host's atoms off their sites than at +2, so its further carriers may be held by the rearranged host as much as by the defect.", "Mg_Cu(-1) has more of the host's atoms off their sites than at +1, so its further carriers may be held by the rearranged host as much as by the defect."]}, "run_times": ["search of many r²SCAN relaxations, four at a time, in the small cell, 9 runs (72 atoms): 1,192 to 2,834 s each on 16 vCPUs (AMD EPYC, Intel Xeon).", "r²SCAN relaxation, in the main cell, 44 runs: 57 to 408 s each on 8 vCPUs (AMD EPYC, Intel Xeon).", "HSE06 band edges, in the primitive cell (6 atoms): 10 s on 32 vCPUs (AMD EPYC).", "r²SCAN band edges, in the primitive cell, 2 runs (6 atoms): 4 to 7 s each on 32 vCPUs (AMD EPYC).", "HSE06 relaxation, in the main cell, 22 runs: 5 to 15 s each on one H100.", "r²SCAN relaxation, in the large cell, 5 runs: 5 to 13 s each on one H100."]}